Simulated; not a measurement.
{"formula": "KBa4U3O12", "space_group": "Im-3m", "property": "magnetic ground state among collinear orders", "method": {"name": "r²SCAN+U (U = 1 eV on uranium)", "program": "dft", "known_error": "On oxides and halides of Ce and uranium we have tested it on only two measured magnets, which are too few to give its error."}, "notes": ["The moments are spins alone, and a site's is that within a sphere whose radius is about 0.4 of its atom's shortest bond.", "A label such as O2 counts that element's sites, in the structure's order.", "The values with spin–orbit coupling rest on a further run, with no atom moved and the spins started along c. All the others leave it out. A small change in an actinide's spin doesn't show that the coupling matters little.", "The moments on uranium are the spins alone, without the orbital moment, which opposes the spin and is usually as large or larger. The real moments on uranium, and their order, may be quite different, or they may vanish.", "In our tests on UO₂, CeO₂ and CeF₃, the gap in r²SCAN+U was about 1 to 3 eV too narrow (against the measured gaps in Chen and Kaltsoyannis, J. Phys. Chem. C 126, 11426, 2022; Lukens et al., Chemical Science, 2023; and Itoh et al., Journal of Luminescence, 2009).", "With spin–orbit coupling a gap in r²SCAN+U is usually too narrow, so it needn't be nearer the real one than the gap without."], "caution": "Some of these results are doubtful; see the notes after them.", "structure": {"cell": {"a": 8.9}, "sites": [["K", "2a", 0, 0, 0], ["Ba", "8c", 0.25, 0.25, 0.25], ["U", "6b", 0, 0.5, 0.5], ["O", "12d", 0.25, 0, 0.5], ["O", "12e", 0.2764, 0, 0]], "relaxed_in": "r²SCAN+U (U = 1 eV on uranium)", "starting_structure": "a calculated one from the Alexandria database"}, "values": {"magnetic_order": "antiferromagnetic", "kind_of_order_is_decided_in_this_method": true, "net_moment_μB_per_formula_unit": 0.0, "site_moments_μB": {"U": [0.82, -0.82], "O2": [0.04, -0.04]}, "with_spin_orbit": {"sizes_of_spin_moments_μB": {"U": 0.77}}, "without_it_on_the_same_k_points": {"sizes_of_spin_moments_μB": {"U": 0.82}}, "list_of_orders": [{"order": "the ground state's order (spins opposed in all of the U–U pairs at 4.45 Å)", "energy_meV_per_magnetic_atom": -5.0}, {"order": "spins opposed in 2/3 of the U–U pairs at 4.45 Å", "energy_meV_per_magnetic_atom": -3.1}, {"order": "spins opposed in 1/3 of the U–U pairs at 4.45 Å", "energy_meV_per_magnetic_atom": -1.9}, {"order": "parallel spins", "energy_meV_per_magnetic_atom": 0}]}, "ground_state": {"method": "r²SCAN+U", "program": "dft", "energy_above_hull_meV_per_atom": 28}, "notes_on_the_results": {"notes": ["By their coarse meshes of k-points, the list's energies can be several meV off.", "Spins are opposed in all of the U–U pairs at 4.45 Å and in none at 6.29 Å. The spins form alternating (111) layers, 2.6 Å apart. The pairs that O bridges at over 140° are U–O–U at 4.45 Å (180°), all opposed.", "This is the lowest state found from five collinear starts. The list's distances and energies, per U, are from rougher runs with fewer k-points, on the structure relaxed from parallel spins. With the full k-points, and relaxed only where that promised a gain, this state lies 4.8 meV per U below parallel spins. Relaxing this order promised next to no gain, so its structure is the one to which the parallel start relaxed. The list leaves out the state without moments, which lies at +829.", "The electrons with a U may settle in several states, and this is the lowest that a search found in this cell.", "The ground state's band edges weren't searched for again with spin–orbit coupling, so its gap with that may be too wide."]}}